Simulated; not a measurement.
{"formula": "AgZnIrF6", "space_group": "P-31c", "property": "refractive index and optical absorption", "method": {"name": "r²SCAN by independent particles, moved to HSE06's gap, without excitons, local fields, phonons or spin–orbit coupling", "program": "dft", "known_error": "In our tests on 54 crystals with direct gaps over 1.2 eV, it missed the refractive index measured below the gap by 3% on average, while Abbe numbers were about a quarter too high, and absorption near the edge was often only half the measured."}, "notes": ["If p, d or f levels of Ir form a band edge, spin–orbit coupling mixes them, which can brighten a weak or forbidden transition, though not one that parity forbids.", "If this gap lies between the filled and the empty d levels of Ir, excitations within that shell can absorb light far below it.", "The onsets share the error of HSE06's gap. We have no test on such crystals, and in our tests on nine compounds of Pd, Pt or Ir without moments, none an oxide, fluoride or chloride, HSE06 missed the measured gap by 0.3 eV on average, either way.", "The remaining notes are on the crystal's structure and ground state.", "r²SCAN puts Cu's and Ag's filled d levels too high, so such a compound's gap is typically 1 to 2 eV too narrow, and can close.", "With spin–orbit coupling a gap in r²SCAN is usually too narrow, so it needn't be nearer the real one than the gap without."], "caution": "Some of these results are doubtful; see the notes after them.", "values": {"refractive_index_at_long_wavelengths": 1.64, "electronic_permittivity": 2.69, "refractive_index_at_589_nm": 1.66, "refractive_index_at_589_nm_by_polarisation": {"across c": 1.67, "along c": 1.64}, "birefringence_at_long_wavelengths": 0.032, "birefringence_at_589_nm": 0.033, "abbe_number": 39, "onset_of_direct_absorption_at_1_per_μm_eV": 4.29, "onset_above_band_gap_eV": 0.73, "onset_of_direct_absorption_at_10_per_μm_eV": 5.2, "direct_absorption_at_589_nm_per_μm": 0, "efficiency_of_an_ideal_solar_cell_0.5_μm_thick_by_direct_absorption_percent": 0.0}, "structure": {"cell": {"a": 5.398, "c": 10.194}, "sites": [["Ag", "2b", 0, 0, 0], ["Zn", "2c", "1/3", "2/3", 0.25], ["Ir", "2d", "2/3", "1/3", 0.25], ["F", "12i", 0.0036, 0.359, 0.6471]], "relaxed_in": "r²SCAN", "starting_structure": "a calculated one from the Alexandria database"}, "ground_state": {"method": "r²SCAN", "program": "dft", "energy_above_hull_meV_per_atom": 48, "magnetic_order": "none"}, "notes_on_the_results": {"notes": ["Every transition is moved up by 1.52 eV, which makes the least direct gap 3.56 eV, as in HSE06. That is also its band gap.", "The transition across r²SCAN's least direct gap, at Γ, is forbidden or nearly so: its Kane energy 2|p|²/m is under 0.01 eV. No transition at that point up to 3.0 eV higher has a mean Kane energy of 1 eV.", "Direct absorption that is under 1 per μm, but can still matter in a thick piece, begins at the least direct gap of 3.56 eV.", "Up to 11 eV, the mean ε₂, smoothed by 0.1 eV, has peaks of 0.57 at 4.6 eV, 1.3 at 5.5 eV, 0.88 at 7.9 eV and 5.7 at 9.6 eV.", "Spin–orbit coupling, which is left out, narrows the least direct gap by 0.34 eV, and may move the onsets by as much."]}, "run_times": {"this_property": ["HSE06 single point with band energies (18 atoms, 48 k-points, bands at 2 k-points): 27 s on 16 vCPUs (AMD EPYC).", "r²SCAN single point with independent-particle optics (18 atoms, 75 k-points, 155 bands, k·p interpolation between the k-points): 63 s on 4 vCPUs (AMD EPYC).", "r²SCAN single point with independent-particle optics (18 atoms, 75 k-points, 1 k-point for the optics, 37 empty bands): 17 s on 4 vCPUs (AMD EPYC).", "Together these used 13 vCPU-minutes."]}}